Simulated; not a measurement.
{"formula": "MnAlSi", "space_group": "Pnma", "property": "effective masses", "method": {"name": "r²SCAN without spin–orbit coupling or phonons, as the bare bands' conductivity masses, averaged over each edge's carriers at 300 K", "program": "The DFT code and BoltzTraP2 26.3.1", "known_error": "We have no test on the edges of a gap that may lie between d levels, whose masses depend strongly on the functional."}, "notes": ["A carrier's mass is the harmonic mean over directions.", "The distance to the next band is the least at one k-point, among the states within 0.1 eV of the edge.", "Values are capped at 50 mₑ. A heavier mass is only rough, and the interpolation's noise can make it far too light.", "Coordinates of k are in the reciprocal axes of the conventional cell.", "The remaining notes are on the crystal's structure and ground state.", "In an intermetallic compound, boride, carbide or silicide of a transition metal, the gap in r²SCAN can be too wide as well as too narrow."], "caution": "Some of these results are doubtful; see the notes after them.", "structure": {"cell": {"a": 6.014, "b": 3.022, "c": 7.819}, "sites": [["Mn", "4c", 0.1238, 0.25, 0.2446], ["Al", "4c", 0.1275, 0.25, 0.5877], ["Si", "4c", 0.1246, 0.25, 0.9047]], "relaxed_in": "r²SCAN", "starting_structure": "a calculated one from the Open Quantum Materials Database"}, "values": {"electron_mass_mₑ": 1.3, "electron_masses_by_direction_mₑ": {"along c": 1.1, "along b": 1.1, "along a": 2.5}, "electron_density_of_states_mass_mₑ": 2.9, "effective_density_of_conduction_states_at_300_K_per_cm3": 1.2e+20, "conduction_bottom_at": "near k = (0, 0.23, 0)", "distance_to_the_next_conduction_band_eV": 0.0, "hole_mass_mₑ": 1.3, "hole_masses_by_direction_mₑ": {"along a": 0.87, "along b": 0.89, "along c": "over 50"}, "hole_density_of_states_mass_mₑ": 3.4, "effective_density_of_valence_states_at_300_K_per_cm3": 1.6e+20, "valence_top_at": "Γ", "distance_to_the_next_valence_band_eV": 0.0}, "ground_state": {"method": "r²SCAN", "program": "dft", "energy_above_hull_meV_per_atom": 62, "magnetic_order": "none"}, "notes_on_the_results": {"notes": ["Holes, whose edge lies at Γ: 0.87 mₑ along a, 0.89 along b and 300 along c, with a harmonic mean of 1.31. Their density-of-states mass, with all bands and valleys, is 3.44 mₑ. At the edge's own wavevector, the next band lies 0.02 eV lower. Among the states within 0.1 eV of the edge, that vertical distance falls to zero.", "The gap of these bands, 0.82 eV, is well under HSE06's with spin–orbit coupling, 1.93, but HSE06 can overstate the gaps of such compounds, so either may be the nearer.", "The remaining notes are on the crystal's structure and ground state.", "The crystal lies 62 meV per atom above another structure of this formula, one from our own calculations in space group P4/nmm."]}, "run_times": {"this_property": ["r²SCAN single point with band energies, 2 runs (12 atoms, 168 k-points): 8 s (bands at 2 k-points) and 12 s (bands at 75 k-points) on 4 vCPUs.", "r²SCAN single point with band energies, 4 runs (12 atoms, 168 k-points): from 6 s (bands at 253 k-points) to 12 s (bands at 320 k-points) on 16 vCPUs, summing to 34 s.", "BoltzTraP2, band interpolation and Boltzmann transport (12 atoms, 9 bands, 581 irreducible k-points): 12 s on 4 vCPUs (AMD EPYC).", "Together these used 11 vCPU-minutes."]}}